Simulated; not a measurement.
{"title": "HCl breaking the Si–O back bond of (*O)₃Si(CF₃), on α-cristobalite SiO₂(101) with 4.9 single silanols per nm²", "sort": "cleavage of a back bond", "process": "chemical etching, by neutral molecules or atoms in a vacuum, with no ions, light or solvent", "equation": "(*O)₃Si(CF₃) + HCl(g) → (*O)₂SiCl(CF₃) + *OH", "notation": "A star marks an atom that is bound to the rest of the solid, a dot a dangling bond, and (g) one molecule or atom in the gas.", "surface": "α-cristobalite SiO₂(101) with 4.9 single silanols per nm². On the reacting Si atom, CF₃ took the place of OH.", "molecules": ["HCl, hydrogen chloride"], "series": [{"series": "A molecule breaks one of a surface atom's bonds (the proton's relay: none; the surface: α-cristobalite SiO₂(101) with 4.9 single silanols per nm²; the site: 1; the bond: to *O (a back bond); the atom's end groups: (CF₃); the atom's bonds to the solid: 3)", "what_changes": "the etchant", "here": "HCl"}, {"series": "A molecule breaks one of a surface atom's bonds (the etchant: HCl; the proton's relay: none; the surface: α-cristobalite SiO₂(101) with 4.9 single silanols per nm²; the site: 1; the bond: to *O (a back bond); the atom's bonds to the solid: 3)", "what_changes": "the atom's end groups", "here": "(CF₃)"}, {"series": "A molecule breaks one of a surface atom's bonds (the etchant: HCl; the proton's relay: none; the atom's end groups: (CF₃); the atom's bonds to the solid: 3; the kind of bond: one to the solid)", "what_changes": "the surface and its site", "here": "α-cristobalite SiO₂(101) with 4.9 single silanols per nm²; site 1; (*O)₃Si(CF₃); bond to *O (a back bond)"}], "method": {"slab": "The slab was cut from the bulk crystal, with two sheets of tetrahedra. Its lowest layers are held at the bulk's places, and their cut bonds are capped with H. Its top was annealed with the learned potential PET-MAD-S 1.6, and r²SCAN+rVV10 then chose among several forms. For this record DFT relaxed all but the 40 held atoms of the slab's 114 (Si₃₂CH₁₅O₆₃F₃), in a periodic cell of 12.86 by 12.86 Å at 99° (1.63 nm²) that is 25 Å high. The cell's sides and the held atoms' places were set beforehand, with our DFT code, another plane-wave PAW code.", "dft": "Plane-wave PAW DFT in VASP 6.6.1, with a cutoff of 500 eV, the Γ point alone, Gaussian smearing of 0.01 eV and a dipole correction. Each gas is one molecule in a box, at the same cutoff. The PAW datasets are VASP's C_GW_new, Cl_h, F_GW_new, H_GW, O_GW_new and Si, whose projectors are applied in real space on slabs. Structures were converged on r²SCAN+rVV10's own forces, to 0.03 eV/Å unless a doubt says otherwise, by our optimiser, in which a learned potential only chooses the next point. Each energy is then a single point from a fresh start, with its total moment held at a whole number. Where a closed shell on a slab had orbitals that polarise easily, or a narrow gap, a start with opposed moments was tried too, and a triplet if that won, if the gap was narrow or, in r²SCAN+rVV10, if one atom had filled and empty levels close together. A molecule with a small gap was tried at other total moments. Other methods began from r²SCAN+rVV10's moments, and on a slab kept an open shell's total. The lowest state is given, and that search can miss a lower one. The values in HSE06-D3(BJ), rev-vdW-DF2 and RPBE are such single points on r²SCAN+rVV10's structures, and not those methods' own minima or saddles. RPBE has no dispersion term, so can put a state that dispersion binds, as it does a large adsorbed molecule, far too high. Short launches in RPBE start each run, seed its spins, and print the charges of r²SCAN+rVV10's orbitals, which they then hold still. Their energies and forces, of which VASP can warn, aren't used. HSE06's exact exchange is on VASP's coarser grid (PRECFOCK = Fast), which by an estimate puts about 1% of such cases off by 0.02 to 0.05 eV, or over 10% of a small value.", "search": "Paths were searched with the potential PET-MAD (PET-MAD-S 1.6, learned from r²SCAN without spin), with D3(BJ) added. From 3 choices of reacting atoms it relaxed 171 poses with the bonds half made, tried to climb from 24 of them to saddles, and drove the bonds from 16 other starts, and found 22 paths, repeats included. 5 of the lowest paths were then tried in DFT. The record gives one that runs downhill from the gas if there is one, and otherwise the lowest, preferring those without side reactions. Each saddle has a negative curvature in DFT, and was followed down on both sides. A lower path, or another reaction altogether, may exist. Any barrier between the gas and the path's start wasn't searched for in DFT. Beside those counts, a second search from 25 new starts, with another learned potential, offered DFT two further paths. The path that is given came from it. The lowest product was also sought by a second search, from new starts.", "clusters": "A value “on a cluster” is the slab's in HSE06-D3(BJ), plus the named method's less HSE06-D3(BJ)'s on CH9ClO3Si2, which is cut from each structure around the reacting atoms, with H on its 8 cut bonds. A gas is its own cluster. Those runs are PySCF's, all-electron and scalar-relativistic (X2C), with density fitting and no counterpoise correction. The functionals are in x2c-TZVPPall with added diffuse functions, and the VV10 and rVV10 terms are evaluated on densities that were converged without them. CCSD(T) is on restricted Hartree–Fock orbitals in x2c-TZVPPall, with a frozen core, and without the empty natural orbitals that MP2 and HSE06 hardly fill. MP2 adds those orbitals and the step to x2c-QZVPPall with diffuse functions, without extrapolating. Whatever the cluster leaves out, such as most of a molecule's binding by dispersion, stays the hybrid's. As a test of the cut, the change from r²SCAN+rVV10 to HSE06-D3(BJ) in the barrier differs by 0.04 eV between cluster and slab, or 2% of that value. In six steps of deposition, ωB97M-V's values on a cluster lay a mean 0.07 eV (6%) from its values on the whole slab in our DFT code, mostly binding more, and 0.19 eV (25%) for one adsorption.", "zero_point_terms": "They are harmonic, from the vibrations of 8 atoms at and around the reacting bonds, with all the others held. DFT's are from central differences of 0.03 Å, which soften the turning of an X–H, so that a free H₂'s or HF's reads up to about 200i cm⁻¹. "}, "known_errors": ["Where 17 saddles from the same search were set against experiments, mostly for small molecules on silicon and metals, r²SCAN+rVV10's energy from the gas was off by 0.38 eV on average (70% of their mean size), and too low in 16. Against seven measured activation energies of eliminations from silanes, halodisilanes and germanes in the gas, r²SCAN+rVV10 with zero-point terms was off by 0.18 eV on average (8%), and missed our mark on the changes between like reactions (0.28 eV off, or about 100% of their mean size). On those molecules ωB97M-V (7%) and CCSD(T) (5%) met our marks. The highest step of one atom's removal didn't predict the measured activation energies of eight whole etches of Si and SiO₂, and missed our mark. Three of those, all by halogens or their atoms, had a stage for which no path to a stable product was found, and the other five were off by 0.8 eV on average (about 80%). These checks, and any counts of repeated searches, are from calculations in our DFT code, another code. The quickest 26 of 28 steps that were searched afresh in both codes had the same sort of outcome, though in one a search found only a part of the path. Their r²SCAN+rVV10 barriers and other energies differed by a mean 0.018 eV (under 2%), and by at most 0.05 eV but for two reaction energies (0.13 and 0.28 eV), whose searches probably found different products. The other 2 weren't compared.", "In a random 44 steps with a whole barrier, a harder search from another seed moved that by a mean 0.04 eV (3%), and lowered no highest saddle by over 0.05 eV, but in two it found only a barrier 0.3 or 0.5 eV (5 or 48%) higher. Of eight with a partial or stray path, it lowered one by 1.05 eV (75% of those barriers' mean). Of 11 with no barrier, it gave a saddle in one. ", "Energies are electronic ones, extrapolated to no smearing, with no zero-point, thermal or entropy terms and no spin–orbit coupling. They hold for this slab and coverage, and the slab's size wasn't varied for this case."], "reacting_bonds": {"mechanism_searched": "The reacting Si atom gains Cl, and the O atom from which it parts gains H.", "site_and_mechanism": "directly", "bonds_to_form": ["Si81–Cl115", "O57–H116"], "bonds_to_break": ["Cl115–H116", "Si81–O57"]}, "outcome": "One saddle was found on the path.", "values": [{"quantity": "barrier", "definition": "The energy of the saddle less that of the adsorbed complex. The path itself starts 0.31 eV above the latter, and no barrier between those two was calculated.", "eV": {"r²SCAN+rVV10": 1.65, "CCSD(T) on a cluster": 1.84, "HSE06-D3(BJ)": 1.66, "rev-vdW-DF2": 1.61, "RPBE": 1.8, "ωB97M-V on a cluster": 1.72}, "agreement": "The slab's 3 methods with dispersion span 0.05 eV, or 3% of r²SCAN+rVV10's value.", "zero_point_term_to_add_eV": {"r²SCAN+rVV10": 0.01}}, {"quantity": "saddle's energy from the gas", "definition": "The energy of the saddle less that of the reactants apart. It's negative where the saddle lies below the gas's level.", "eV": {"r²SCAN+rVV10": 1.24, "CCSD(T) on a cluster": 1.46, "HSE06-D3(BJ)": 1.26, "rev-vdW-DF2": 1.24, "RPBE": 1.73, "ωB97M-V on a cluster": 1.33}, "agreement": "The slab's 3 methods with dispersion agree on the sign, and span 0.02 eV, or 2% of r²SCAN+rVV10's value. RPBE, without dispersion, has the same sign as r²SCAN+rVV10.", "zero_point_term_to_add_eV": {"r²SCAN+rVV10": 0.06}}, {"quantity": "reverse barrier", "definition": "The energy of the saddle less that of the path's end.", "eV": {"r²SCAN+rVV10": 0.98, "CCSD(T) on a cluster": 1.05, "HSE06-D3(BJ)": 0.98, "rev-vdW-DF2": 0.95, "RPBE": 1.05, "ωB97M-V on a cluster": 1.03}, "agreement": "The slab's 3 methods with dispersion span 0.03 eV, or 3% of r²SCAN+rVV10's value.", "zero_point_term_to_add_eV": {"r²SCAN+rVV10": -0.05}}, {"quantity": "adsorption energy", "definition": "The energy of the adsorbed complex less that of the reactants apart. It's negative where the gas binds, before it reacts. Only places near the reacting sites were searched.", "eV": {"r²SCAN+rVV10": -0.42, "CCSD(T) on a cluster": -0.39, "HSE06-D3(BJ)": -0.4, "rev-vdW-DF2": -0.37, "RPBE": -0.07, "ωB97M-V on a cluster": -0.39}, "agreement": "The slab's 3 methods with dispersion agree on the sign, and span 0.05 eV, or 12% of r²SCAN+rVV10's value. RPBE, without dispersion, has the same sign as r²SCAN+rVV10.", "zero_point_term_to_add_eV": {"r²SCAN+rVV10": 0.06}}, {"quantity": "reaction energy", "definition": "The energy of the path's end less that of the reactants apart. It's negative where the step releases energy. The product is the minimum in which this path ends, and may not be the lowest.", "eV": {"r²SCAN+rVV10": 0.26, "CCSD(T) on a cluster": 0.41, "HSE06-D3(BJ)": 0.29, "rev-vdW-DF2": 0.3, "RPBE": 0.68, "ωB97M-V on a cluster": 0.3}, "agreement": "The slab's 3 methods with dispersion agree on the sign, and span 0.04 eV, or 15% of r²SCAN+rVV10's value. RPBE, without dispersion, has the same sign as r²SCAN+rVV10.", "zero_point_term_to_add_eV": {"r²SCAN+rVV10": 0.11}}, {"quantity": "reaction energy to the lowest product found", "definition": "The same equation's energy, to the lowest product of a separate search over sites and conformers, which a learned potential proposed and DFT relaxed. No path to that product was calculated. This case's series take this value. Its route or site: directly. In it O57 is bonded to H116 and Si53; Si81 is bonded to O85, O78, C111 and Cl115; Cl115 is bonded to Si81; H116 is bonded to O57.", "eV": {"r²SCAN+rVV10": 0.06, "HSE06-D3(BJ)": 0.12, "rev-vdW-DF2": 0.09, "RPBE": 0.58}, "agreement": "The slab's 3 methods with dispersion agree on the sign, and span 0.06 eV. RPBE, without dispersion, has the same sign as r²SCAN+rVV10."}], "rate_constants": {"about": "log₁₀ of rates in s⁻¹ over one saddle at one site, by harmonic transition-state theory. Each takes its method's energies, and r²SCAN+rVV10's quantum vibrations of the atoms that the zero-point terms cover, with those under 50 cm⁻¹ raised to that. The spread is that of the methods with dispersion. It isn't the whole error, since tunnelling, other paths, anharmonic motion and the other atoms' entropy are left out. None is given where a barrier is too low for the theory, or from a molecule that the method binds by under 3kT. They haven't been checked against measurements, and aren't rates of growth or etching.", "tables": [{"of": "From the gas over the saddle. It's for a free site and an ideal gas at 1 Torr, and holds while adsorbed molecules mostly desorb again. None is given where they would mostly fill the site.", "rates": [{"celsius": 25, "log10_per_second": {"r²SCAN+rVV10": -19.7, "CCSD(T) on a cluster": -23.4, "HSE06-D3(BJ)": -20.1, "rev-vdW-DF2": -19.7, "RPBE": -28.0, "ωB97M-V on a cluster": -21.3}, "spread_in_decades": 3.7}, {"celsius": 250, "log10_per_second": {"r²SCAN+rVV10": -10.4, "CCSD(T) on a cluster": -12.5, "HSE06-D3(BJ)": -10.6, "rev-vdW-DF2": -10.4, "RPBE": -15.1, "ωB97M-V on a cluster": -11.3}, "spread_in_decades": 2.1}, {"celsius": 600, "log10_per_second": {"r²SCAN+rVV10": -5.3, "CCSD(T) on a cluster": -6.6, "HSE06-D3(BJ)": -5.5, "rev-vdW-DF2": -5.3, "RPBE": -8.1, "ωB97M-V on a cluster": -5.9}, "spread_in_decades": 1.3}]}, {"of": "From the adsorbed complex over the saddle. The molecule can desorb instead, so this doesn't rank gases by how readily they react.", "rates": [{"celsius": 25, "log10_per_second": {"r²SCAN+rVV10": -16.4, "CCSD(T) on a cluster": -19.6, "HSE06-D3(BJ)": -16.6, "rev-vdW-DF2": -15.7, "RPBE": null, "ωB97M-V on a cluster": -17.5}, "spread_in_decades": 3.9}, {"celsius": 250, "log10_per_second": {"r²SCAN+rVV10": -4.4, "CCSD(T) on a cluster": -6.3, "HSE06-D3(BJ)": -4.5, "rev-vdW-DF2": -4.0, "RPBE": null, "ωB97M-V on a cluster": -5.1}, "spread_in_decades": 2.3}, {"celsius": 600, "log10_per_second": {"r²SCAN+rVV10": 1.9, "CCSD(T) on a cluster": 0.8, "HSE06-D3(BJ)": 1.9, "rev-vdW-DF2": 2.2, "RPBE": null, "ωB97M-V on a cluster": 1.5}, "spread_in_decades": 1.4}]}, {"of": "Backwards from the path's end over the saddle.", "rates": [{"celsius": 25, "log10_per_second": {"r²SCAN+rVV10": -3.5, "CCSD(T) on a cluster": -4.7, "HSE06-D3(BJ)": -3.4, "rev-vdW-DF2": -2.8, "RPBE": -4.6, "ωB97M-V on a cluster": -4.2}, "spread_in_decades": 1.9}, {"celsius": 250, "log10_per_second": {"r²SCAN+rVV10": 3.2, "CCSD(T) on a cluster": 2.5, "HSE06-D3(BJ)": 3.3, "rev-vdW-DF2": 3.6, "RPBE": 2.6, "ωB97M-V on a cluster": 2.8}, "spread_in_decades": 1.1}, {"celsius": 600, "log10_per_second": {"r²SCAN+rVV10": 6.7, "CCSD(T) on a cluster": 6.3, "HSE06-D3(BJ)": 6.8, "rev-vdW-DF2": 6.9, "RPBE": 6.3, "ωB97M-V on a cluster": 6.5}, "spread_in_decades": 0.6}]}]}, "states": {"about": "All of these are r²SCAN+rVV10's, unless a key names another method. An atom's number is its place in the cell, and a bonded neighbour is any atom within about 1.3 times the sum of the covalent radii, which at a saddle can be a mere contact. Energies count from the surface before the step, with any arriving gas far away. An imaginary wavenumber is from DFT's curvature along a direction that the optimiser's model gave, so its size is roughly a lower limit. Stiff vibrations are the harmonic ones above 1300 cm⁻¹, of the atoms around the reacting bonds alone. A slab's gap and edges are those of the whole thin slab at its k-points, surface states and underside included, so they aren't the material's own. Where a molecule has no bound empty level, its LUMO is a state of its box. The dipole is the whole cell's, and is positive where its positive end is on top. Bader's charges are from VASP's smooth valence density, in basins that critic2 found, and in tests lay up to 0.23 e from those of our DFT code (about 6% of Si's, and 10% of H's). ", "in_order": [{"state": "the surface before the step", "is": "a minimum", "lengths_Å": {"Si81–O57": 1.61}, "bonded_neighbours_Å": {"O57": "Si81 1.61, Si53 1.62", "Si81": "O85 1.61, O57 1.61, O78 1.61, C111 1.92"}, "bader_charges_e": {"O57": -1.63, "Si81": 3.15}, "gap_eV": {"r²SCAN+rVV10": 6.75, "HSE06-D3(BJ)": 7.87}, "band_edges_from_the_vacuum_eV": {"r²SCAN+rVV10": {"highest_filled": -8.4, "lowest_empty": -1.65}, "HSE06-D3(BJ)": {"highest_filled": -9.34, "lowest_empty": -1.47}}, "dipole_e_Å": -0.25, "angles_deg": {"Si81–O57–Si53": 142}}, {"state": "the arriving gas", "is": "a molecule of HCl", "lengths_Å": {"Cl115–H116": 1.28}, "stiff_vibrations_per_cm": [2979], "bonded_neighbours_Å": {"Cl115": "H116 1.28", "H116": "Cl115 1.28"}, "bader_charges_e": {"Cl115": -0.3, "H116": 0.3}, "homo_lumo_gap_eV": {"r²SCAN+rVV10": 7.79, "HSE06-D3(BJ)": 8.3}}, {"state": "the adsorbed complex", "is": "a minimum off the path, the lowest that was found with the gas whole, which may lie at another site", "energy_eV": -0.42, "lengths_Å": {"Cl115–H116": 1.3, "H116–O97": 1.9, "Cl115–H102": 2.6}, "stiff_vibrations_per_cm": [2649], "bonded_neighbours_Å": {"O97": "H101 0.97, Si73 1.63", "H102": "O98 0.97", "Cl115": "H116 1.30", "H116": "Cl115 1.30"}, "bader_charges_e": {"O97": -1.47, "H102": 0.67, "Cl115": -0.39, "H116": 0.39, "sum over the atoms from the gas": 0.0}, "gap_eV": {"r²SCAN+rVV10": 6.51, "HSE06-D3(BJ)": 7.41}, "dipole_e_Å": -0.33}, {"state": "the path's start", "is": "a minimum", "energy_eV": -0.1, "lengths_Å": {"Si81–Cl115": 5.65, "O57–H116": 4.58, "Cl115–H116": 1.29, "Si81–O57": 1.61}}, {"state": "the saddle", "is": "a saddle", "energy_eV": 1.24, "lengths_Å": {"Si81–Cl115": 2.86, "O57–H116": 1.07, "Cl115–H116": 1.77, "Si81–O57": 1.77}, "angles_deg": {"H116–Cl115–Si81": 49, "O57–Si81–Cl115": 67, "Cl115–H116–O57": 144, "Si81–O57–H116": 97}, "stiff_vibrations_per_cm": [2155], "bonded_neighbours_Å": {"O57": "H116 1.07, Si53 1.74, Si81 1.77", "Si81": "O85 1.59, O78 1.60, O57 1.77, C111 1.94", "Cl115": "none", "H116": "O57 1.07"}, "bader_charges_e": {"O57": -1.56, "Si81": 3.08, "Cl115": -0.67, "H116": 0.63, "sum over the atoms from the gas": -0.03}, "gap_eV": {"r²SCAN+rVV10": 6.08, "HSE06-D3(BJ)": 7.01}, "dipole_e_Å": -0.43}, {"state": "the path's end", "is": "a minimum", "energy_eV": 0.26, "lengths_Å": {"Si81–Cl115": 2.06, "O57–H116": 0.97, "Cl115–H116": 3.37, "Si81–O57": 2.83}, "stiff_vibrations_per_cm": [3750], "bonded_neighbours_Å": {"O57": "H116 0.97, Si53 1.63", "Si81": "O85 1.59, O78 1.59, C111 1.93, Cl115 2.06", "Cl115": "Si81 2.06", "H116": "O57 0.97"}, "bader_charges_e": {"O57": -1.5, "Si81": 3.08, "Cl115": -0.74, "H116": 0.69, "sum over the atoms from the gas": -0.05}, "gap_eV": {"r²SCAN+rVV10": 6.51, "HSE06-D3(BJ)": 7.65}, "dipole_e_Å": -0.2}]}, "structures": {"about": "Positions in Å of the reacting groups and the atoms that hold them, with the vacuum along +z. The minima and saddles are r²SCAN+rVV10's. The slab is periodic in its plane, so two bonded atoms may be printed a cell apart.", "the path's start": "Si53 6.37 9.89 11.31; O57 5.30 11.03 11.74; O78 3.81 13.07 12.42; Si81 5.16 12.27 12.76; O85 6.44 13.25 12.81; C111 5.01 11.63 14.55; Cl115 2.50 8.17 15.59; H116 2.39 8.72 14.42", "the saddle": "Si53 6.49 9.81 11.39; O57 5.35 10.89 12.15; O78 3.99 13.11 12.30; Si81 5.26 12.44 13.00; O85 6.72 13.00 12.72; C111 5.03 13.12 14.80; Cl115 4.12 10.27 14.49; H116 4.73 10.34 12.83", "the path's end": "Si53 6.31 9.83 11.26; O57 5.12 10.90 11.59; O78 3.73 13.28 12.47; Si81 4.95 13.01 13.46; O85 6.41 13.26 12.86; C111 4.75 14.23 14.94; Cl115 4.76 11.28 14.54; H116 4.24 10.65 11.28"}, "run_times": ["relaxations with the learned potential PET-MAD and D3(BJ) (114 atoms): 111 s on 8 vCPUs (Intel Xeon).", "search for the lowest product with the learned potential PET-MAD and D3(BJ) (116 atoms): 580 s on 16 vCPUs (AMD EPYC).", "search for the step's paths with the learned potential PET-MAD and D3(BJ) (116 atoms): 2,914 s on 16 vCPUs (AMD EPYC).", "starts for a second search with the learned potential PET-MAD and D3(BJ) (116 atoms): 240 s on 8 vCPUs (Intel Xeon).", "searches for saddles and their ends with a learned potential, and not DFT (116 atoms): 65 s on one shared H100.", "single points on a second search's paths with the learned potential PET-MAD and D3(BJ) (116 atoms): 108 s on 4 vCPUs (AMD EPYC).", "first guesses at the step's saddles with the learned potential PET-MAD and D3(BJ) (116 atoms): 455 s on 16 vCPUs (AMD EPYC).", "relaxations with a learned potential, and not DFT (116 atoms): 60 s on one shared H100.", "checks of the proposed structures with the learned potential PET-MAD and D3(BJ) (116 atoms): 29 s on 8 vCPUs (AMD EPYC).", "single points of a molecule or a capped cluster in HSE06-D3(BJ), ωB97M-V, r²SCAN+rVV10, in a triple-zeta basis, in PySCF, 5 runs (2 to 16 atoms): 6 to 98 s each on 8 vCPUs (AMD EPYC).", "CCSD(T) of a molecule or a capped cluster in a triple-zeta basis, with MP2 in a quadruple-zeta one, in PySCF, 2 runs (2 to 14 atoms): 8 to 137 s each on 8 vCPUs (AMD EPYC).", "CCSD(T) of a molecule or a capped cluster in a triple-zeta basis, with MP2 in a quadruple-zeta one, in PySCF, 3 runs (16 atoms): 164 to 283 s each on 16 vCPUs (AMD EPYC)."]}